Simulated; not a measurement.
{"formula": "Sc5Co2Ir", "space_group": "I4/mcm", "property": "Bader charges", "method": {"name": "r²SCAN, with Bader's analysis of the density", "program": "our DFT code", "known_error": "In our tests on over 100 crystals, our DFT code's and VASP's mean charges of an element differed by 0.01 e in the median, and by about 0.3 e at most, in perchlorates, where our DFT code's match a calculation with all the electrons."}, "notes": ["Sites are numbered by element in the order of the structure's list, and are given only where an element's atoms differ by 0.05 e or more.", "A Bader charge is not an oxidation state: in a salt it's usually smaller, and in an alloy it also counts how the atoms share the space.", "Our own script averages the atoms' charges, and gives any maximum of the density on a bond between two like atoms of a non-metal or metalloid to those atoms.", "Electrons between the atoms, as in an electride, count as an atom's unless the density has a maximum there.", "The values leave out spin–orbit coupling.", "The remaining notes are on the crystal's structure and ground state.", "r²SCAN puts the magnetic metals Cr, Fe and Co too low in energy beside many of their compounds, so one that has been made can seem unstable, most of all where that element is among its competing phases.", "r²SCAN can give a metal moments that are too large, or that the real one lacks, and can choose the wrong order."], "values": {"mean_charges_e": {"Sc": 1.41, "Co": -1.89, "Ir": -3.29}, "charges_of_unlike_sites_e": {"Sc1": 1.33, "Sc2": 1.43}, "mean_basin_volumes_Å3": {"Sc": 12.3, "Co": 23.3, "Ir": 39.1}}, "structure": {"cell": {"a": 6.577, "c": 13.615}, "sites": [["Sc", "4c", 0, 0, 0], ["Sc", "16l", 0.1785, 0.6785, 0.144], ["Co", "8h", 0.3846, 0.8846, 0], ["Ir", "4a", 0, 0, 0.25]], "relaxed_in": "r²SCAN", "starting_structure": "a calculated one from the Alexandria database"}, "ground_state": {"method": "r²SCAN", "program": "our DFT code", "energy_above_hull_meV_per_atom": 66, "magnetic_order": "antiferromagnetic"}, "run_times": {"this_property": ["Our DFT code, r²SCAN single point with Bader charges (32 atoms, 196 k-points, spin-polarised): 2.4 min on 16 vCPUs (AMD EPYC)."]}}